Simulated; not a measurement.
{"formula": "Na2SnTeO6", "space_group": "P-31c", "property": "dielectric response", "method": {"name": "r²SCAN perturbation theory, at 0 K", "program": "dft", "known_error": "In our tests against measurements, in r²SCAN, electronic permittivities of main-group and closed-shell compounds were typically 4% too high (65 crystals), and static ones under 20 were 4% off (85, mostly measured at room temperature)."}, "notes": ["The indices and the reflectance, at normal incidence, hold well below the gap and above the vibrations, and the polarisability is by Clausius and Mossotti's relation. A single permittivity is a mean over directions, and the single index and the reflectance follow from the mean electronic permittivity. The principal indices are listed lowest first, and the birefringence is their spread.", "Tensors have x along a and y in the plane of a and b, and a Born tensor is that of the atom at its site's listed position, with a row for each direction of the field.", "The listed frequencies are harmonic, at Γ and transverse, with each degenerate set given once. Stability away from Γ wasn't calculated.", "The values leave out spin–orbit coupling.", "The remaining notes are on the crystal's structure and ground state.", "The gap in r²SCAN is typically 20 to 30% too narrow, by our tests."], "structure": {"cell": {"a": 5.331, "c": 10.733}, "sites": [["Na", "4f", "1/3", "2/3", 0.5468], ["Sn", "2c", "1/3", "2/3", 0.25], ["Te", "2a", 0, 0, 0.25], ["O", "12i", 0.0396, 0.3171, 0.1459]], "relaxed_in": "r²SCAN", "starting_structure": "a calculated one from the Materials Cloud three-dimensional crystals database, as copied in the data set Massive Atomic Diversity"}, "values": {"static_permittivity": 8.12, "electronic_permittivity": 3.07, "ionic_permittivity": 5.05, "refractive_index": 1.75, "principal_refractive_indices": [1.615, 1.817, 1.817], "birefringence": 0.202, "reflectance_below_the_gap": 0.075, "electronic_polarisability_Å3_per_formula_unit": 12.9, "static_permittivity_tensor": [[8.43, 0, 0], [0, 8.43, 0], [0, 0, 7.5]], "electronic_permittivity_tensor": [[3.3, 0, 0], [0, 3.3, 0], [0, 0, 2.61]], "born_charges_e": [{"site": "Na", "mean": 1.17, "tensor": [[1.08, 0.01, 0], [-0.01, 1.08, 0], [0, 0, 1.34]]}, {"site": "Sn", "mean": 3.59, "tensor": [[4.35, 0, 0], [0, 4.35, 0], [0, 0, 2.08]]}, {"site": "Te", "mean": 4.53, "tensor": [[5.26, 0, 0], [0, 5.26, 0], [0, 0, 3.08]]}, {"site": "O", "mean": -1.74, "tensor": [[-1.39, 0.07, -0.14], [0.06, -2.53, 0.21], [-0.22, 0.16, -1.31]]}], "infrared_active_frequencies_cm-1": [125, 150, 175, 186, 226, 294, 295, 333, 479, 519, 552, 565, 607, 648], "permittivity_that_each_adds": [0.95, 0.1, 0.48, 0.42, 0.18, 0.73, 0.01, 0.62, 0.06, 1.19, 0.03, 0.13, 0.12, 0.02], "other_optical_frequencies_cm-1": [25, 79, 141, 176, 178, 190, 211, 226, 235, 283, 291, 302, 303, 329, 472, 516, 557, 585, 628, 628, 648, 665, 666, 676], "highest_polar_longitudinal_frequency_cm-1": 692}, "ground_state": {"method": "r²SCAN", "program": "dft", "energy_above_hull_meV_per_atom": 33, "magnetic_order": "none"}, "notes_on_the_results": {"notes": ["Of the 5.05 that the ions add to the mean permittivity, 1.19 comes from the vibration at 519 cm⁻¹ (kinetic energy 86% O), 0.95 from that at 125 cm⁻¹ (30% Na, 29% Te, 21% Sn and 20% O) and 0.73 from that at 294 cm⁻¹ (44% O, 40% Sn and 13% Te). The polar vibrations' mean frequency, weighted by what each adds and taken over inverse squares, is 208 cm⁻¹.", "The lowest optical vibration's kinetic energy is 35% Sn, 33% Te and 26% O, and the highest one's 78% O and 17% Te.", "The structure's symmetry forbids piezoelectricity.", "The remaining notes are on the crystal's structure and ground state.", "The crystal lies 33 meV per atom above another structure of this formula, one from our own calculations in space group R3."]}, "run_times": {"this_property": ["r²SCAN DFPT Γ-point phonons, permittivity and Born charges with their ground state (20 atoms, 48 k-points, further k-points of its own for the field's response): 36 s on 16 vCPUs (Intel Xeon)."]}}